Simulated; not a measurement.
{"molecule": "Pt(PF3)2", "what": "The cross section and rate for the ionisation of bis(trifluorophosphine)platinum by electrons, with its polarisability, in the gas", "formula": "F6P2Pt", "ligands": {"PF3": "trifluorophosphine"}, "about": "Each species is calculated as one molecule in vacuum, in its lowest form found. Molecules are chosen to fill series, and some have never been made.", "series": ["The ions of M(PF3)2, in the gas", "The ions of Pt(PF3)ₙ, in the gas"], "method": {"structure": "The lowest form found of the neutral, a singlet, from starts that the learned potential OrbMol-v2 proposed. It was relaxed in ωB97X-D3(BJ), in PySCF.", "cross_section": "The binary-encounter-Bethe (BEB) model of Kim and Rudd (Phys. Rev. A 50, 3954), a formula with no fitted constant, on the binding and kinetic energies of Hartree–Fock orbitals from PySCF 2.15.1. Those are in def2-TZVP. The level with the largest share (99%) of the orbital that ωB97X-D3(BJ)'s ion lacks is moved to ωB97M-V's vertical ionisation energy, as is any that lies above that, and the others keep Hartree–Fock's energies, which are often too deep. The rates depend strongly on those levels, so they're rougher than the peak. It's the total over all the ions that a collision gives, but leaves out excitation followed by autoionisation. Orbitals of like energies are listed together. Atoms beyond Ne have that basis uncontracted, and SBKJC core potentials, after Huo and Kim (Chem. Phys. Lett. 319, 576). Ionisation from those cores is left out.", "on_G₀W₀'s_levels": "The same sum, on ωB97X-D3(BJ)'s orbitals in that basis, with their binding energies from PySCF's G₀W₀ (density-fitted, by analytic continuation), and with no level moved. Each estimates a band of the photoelectron spectrum, without spin–orbit coupling, though beyond about 20 eV a real band often breaks up into satellites. Levels that DFT puts deeper than 40 eV only keep DFT's energies, and are marked so. A level's make-up is Löwdin's, in the free atoms' orbitals.", "dipole_and_polarisability": "ωB97M-V without its VV10 term, in PySCF, with all electrons in x2c-TZVPPall and diffuse functions. The polarisability is the electronic part alone, from the dipole in small static fields."}, "checks_against_measurements": ["On 1 measured peak cross section of a transition metal's compound, BEB on Hartree–Fock's levels is off by 0.30 Å² (2.0%), but that is too few to judge. BEB on G₀W₀'s levels is off by 9.7%.", "The rates, and the cross sections away from the peak, aren't checked.", "On 23 measured first photoelectron bands of transition metals' compounds (mostly closed shells), G₀W₀ is off by a mean of 0.25 eV (2.6%) and at most 0.7 eV, which passes the limit of 5% that was set beforehand. Their deeper levels aren't checked.", "On 16 measured polarisabilities (of hydrides, halides, three metallocenes and OsO4), ωB97M-V is off by a mean of 0.31 Å³ (3.6%), which passes the limit of 6% that was set beforehand, as do its trends. It had no case like this one, so this counts as unchecked."], "vertical_ionisation_energy_eV": {"ωB97M-V": 9.08, "PBE0-D3(BJ)": 9.19, "r²SCAN-D4": 9.25, "B2GP-PLYP-D3(BJ)": 9.45}, "Hartree–Fock_orbitals_[binding_eV,kinetic_eV,electrons]": [[9.7, 44.0, 2, "moved to the ionisation energy"], [10.9, 52.1, 2], [11.0, 61.3, 4], [11.8, 57.2, 2], [14.5, 50.4, 2], [17.1, 53.9, 2], [18.6, 91.0, 4], [19.0, 88.5, 8], [20.2, 81.8, 8], [21.6, 66.7, 4], [22.1, 75.3, 8], [25.6, 62.8, 4], [45.1, 104.7, 8], [46.6, 92.6, 4], [70.1, 63.4, 6], [119.9, 48.8, 2], [717.2, 1013.4, 12]], "BEB_cross_section_Å²": {"10 eV": 0.125, "12 eV": 0.64, "15 eV": 1.88, "20 eV": 3.9, "30 eV": 8.43, "50 eV": 13.3, "70 eV": 15.1, "100 eV": 15.8, "200 eV": 14.0, "500 eV": 9.03, "1000 eV": 5.7}, "its_peak": {"eV": 101, "Å²": 15.8}, "BEB_rate_coefficient_for_Maxwellian_electrons_m³_per_s": {"kT = 2 eV": {"value": 3.3e-16, "with_the_methods'_highest_and_lowest_ionisation_energies": [3e-16, 3.3e-16]}, "kT = 3 eV": {"value": 2.5e-15, "with_the_methods'_highest_and_lowest_ionisation_energies": [2.3e-15, 2.5e-15]}, "kT = 5 eV": {"value": 1.6e-14, "with_the_methods'_highest_and_lowest_ionisation_energies": [1.5e-14, 1.6e-14]}, "kT = 10 eV": {"value": 8.7e-14, "with_the_methods'_highest_and_lowest_ionisation_energies": [8.5e-14, 8.7e-14]}}, "on_G₀W₀'s_levels": {"G₀W₀_levels_[binding_eV,kinetic_eV,electrons,make-up]": [[9.2, 46.0, 2, "57% Pt 5d, 31% Pt 6s"], [9.3, 60.2, 4, "96% Pt 5d"], [9.9, 54.2, 2, "62% Pt 5d"], [10.5, 58.1, 2, "89% Pt 5d"], [13.1, 57.4, 2, "32% F 2p, 26% Pt 5d"], [15.3, 64.3, 2, "52% F 2p, 25% Pt 5d"], [16.1, 93.1, 4, "100% F 2p"], [16.6, 88.9, 8, "96% F 2p"], [17.7, 82.0, 8, "98% F 2p"], [18.9, 64.4, 2, "76% F 2p"], [19.1, 57.1, 2, "62% F 2p, 23% P 3p"], [19.7, 76.0, 8, "82% F 2p"], [22.9, 62.3, 4, "55% F 2p, 24% P 3s"], [38.6, 105.4, 8, "88% F 2s"], [40.1, 90.0, 4, "75% F 2s"], [62.7, 64.2, 6, "99% Pt 5p", "DFT's"], [108.5, 50.1, 2, "98% Pt 5s", "DFT's"], [675.3, 1012.8, 12, "100% F 1s", "DFT's"]], "BEB_cross_section_Å²": {"10 eV": 0.24, "12 eV": 1.23, "15 eV": 2.77, "20 eV": 5.64, "30 eV": 11.2, "50 eV": 16.5, "70 eV": 18.4, "100 eV": 18.9, "200 eV": 16.5, "500 eV": 10.5, "1000 eV": 6.58}, "its_peak": {"eV": 94, "Å²": 19.0}, "BEB_rate_coefficient_for_Maxwellian_electrons_m³_per_s": {"kT = 2 eV": 5.6e-16, "kT = 3 eV": 3.9e-15, "kT = 5 eV": 2.3e-14, "kT = 10 eV": 1.2e-13}, "agreement": "Its first level, at 9.18 eV, is 2% below ωB97M-V's vertical ionisation energy without its spin–orbit shift. Its peak is 20% above that on Hartree–Fock's levels, and its rate at kT = 3 eV is 54% above theirs."}, "in_ωB97M-V": {"dipole_moment_D": 0.71, "mean_polarisability_Å³": 12.8}, "atoms_in_ωB97X-D3(BJ)_Å": "Pt 0.000 0.000 0.000; F 1.487 1.009 -2.728; P 1.280 1.295 -1.209; F 0.792 2.768 -1.319; F 2.764 1.577 -0.817; F -2.917 -1.334 0.621; P -1.823 -0.356 1.152; F -1.772 -0.838 2.635; F -2.719 0.900 1.354", "run_times": ["ωB97X-D3(BJ) relaxations of a neutral species, with its vibrations, and its single points in four functionals and with spin–orbit coupling, and its ions at that structure, its Hartree–Fock orbitals and its dipole in small fields, in PySCF (9 atoms): 1,818 s on 8 vCPUs (AMD EPYC).", "ωB97X-D3(BJ) single points of a neutral and its cation, with the neutral's Hartree–Fock orbitals and G0W0 levels, in PySCF (9 atoms): 170 s on 8 vCPUs (AMD EPYC)."]}